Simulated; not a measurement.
{"formula": "ZnSn(BO3)2", "space_group": "R-3", "property": "electric field gradients and quadrupole couplings", "method": {"name": "r²SCAN", "program": "dft", "known_error": "In our tests on 74 crystals, 83 quadrupole couplings of various elements lay typically 10% from the measured ones, and within 25% four times in five, though small ones can be far off."}, "notes": ["The gradients are for atoms at rest. Vzz is the tensor's principal value of largest size. A coupling is the size of eQVzz/h, for the isotope's tabulated quadrupole moment Q (Stone, IAEA, INDC(NDS)-0833, 2021).", "Spin–orbit coupling is left out, which can move the gradients at and beside Sn. In our tests it moved some heavy elements' by next to nothing, and Bi's in Bi₂Se₃ by over half.", "The remaining notes are on the crystal's structure and ground state.", "The gap in r²SCAN is typically 20 to 30% too narrow, by our tests."], "values": {"sites": {"Zn": {"Vzz_1e21_V_per_m2": -1.72, "asymmetry": 0.0, "isotope": "67Zn", "quadrupole_coupling_size_MHz": 5.07, "highest_NQR_line_MHz": 1.52}, "Sn": {"Vzz_1e21_V_per_m2": -2.54, "asymmetry": 0.0}, "B": {"Vzz_1e21_V_per_m2": 2.78, "asymmetry": 0.0, "Vzz_axis": "along c", "isotope": "11B", "quadrupole_coupling_size_MHz": 2.73, "highest_NQR_line_MHz": 1.36}, "O": {"Vzz_1e21_V_per_m2": -8.81, "asymmetry": 0.52, "isotope": "17O", "quadrupole_coupling_size_MHz": 5.46, "highest_NQR_line_MHz": 1.56}}}, "structure": {"cell": {"a": 4.727, "c": 14.937}, "sites": [["Zn", "3a", 0, 0, 0], ["Sn", "3b", 0, 0, 0.5], ["B", "6c", 0, 0, 0.2484], ["O", "18f", 0.0047, 0.2935, 0.2483]], "relaxed_in": "r²SCAN", "starting_structure": "a calculated one, made by putting other elements into a structure from the Materials Project or the Crystallography Open Database and relaxing it with the learned potential PET-OMat"}, "ground_state": {"method": "r²SCAN", "program": "dft", "energy_above_hull_meV_per_atom": 12, "magnetic_order": "none"}, "notes_on_the_results": {"notes": ["By Löwdin's projections, B's p orbital along the axis of Vzz holds 0.51 electrons, and the two across it 0.64 each on average. These counts move charge from anions to cations, so they compare only between sites with like neighbours, and to about 0.03 electron. In our tests an imbalance of under 0.2 electron followed the gradient poorly."]}, "run_times": {"this_property": ["r²SCAN single point with electric field gradients (10 atoms, 448 k-points): 10 s on 4 vCPUs (AMD EPYC).", "r²SCAN single point (10 atoms, 448 k-points): 11 s on 4 vCPUs (AMD EPYC).", "Together these used 84 vCPU-seconds."]}}